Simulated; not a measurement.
{"formula": "AuBi2Te", "space_group": "R-3m", "property": "optical response and colour of a metal", "method": {"name": "r²SCAN+rVV10", "program": "dft", "known_error": "In our tests on 21 metals, its reflectance near 633 nm missed the measured one by 4 percentage points in the median, but by 19 to 28 in copper, TiN and AuAl₂, and in an earlier test by 38 in VN."}, "notes": ["The spectrum is that of independent particles, without local fields or spin–orbit coupling. The free electrons' damping isn't calculated, but taken as 0.1 eV. The transitions between bands are smeared by 0.1 eV, and their lifetimes, which would smooth peaks and dips, are left out.", "A reflectance is a flat surface's at normal incidence, and the colour is that of its mirror reflection in daylight. They and ε are means over polarisations. The film is free-standing and has that mean ε, and the sunlight is AM1.5G. The sphere is far smaller than the wavelength, and a value for a range is a mean over photon energy.", "r²SCAN+rVV10 puts the filled d bands of Au too high, so any transitions from them begin too low, in a true metal by some tenths of an eV.", "The lowest plasmon is taken as the first energy at which ε₁ rises through zero with an ε₂ under 2, or under 5 if that zero is sharp. The strongest peak of energy loss can lie far higher. Over 8 eV ε₁ often grazes zero, so the plasmon can be many eV wide, and another zero could have counted. Its energy hasn't been tested against measurement."], "structure": {"cell": {"a": 4.259, "c": 21.869}, "sites": [["Au", "3a", 0, 0, 0], ["Bi", "6c", 0, 0, 0.2634], ["Te", "3b", 0, 0, 0.5]], "relaxed_in": "r²SCAN+rVV10", "starting_structure": "a calculated one from the Alexandria database"}, "values": {"unscreened_plasma_energy_of_free_electrons_eV": 8.6, "least_unscreened_plasma_energy_over_polarisations_eV": 8.07, "polarisation_of_plasmon_and_onset": "along c", "lowest_plasmon_eV": 11.21, "interband_onset_eV": null, "reflectance_percent": {"450 nm": 80, "550 nm": 81, "633 nm": 84, "650 nm": 85}, "permittivity_at_633_nm": {"ε1": -27, "ε2": 14}, "interband_ε2": {"0.5 eV": 92, "0.75 eV": 41, "1 eV": 39, "1.25 eV": 24, "1.5 eV": 28, "2 eV": 13, "3 eV": 5.7, "5 eV": 2.8}, "plasmonic_quality_−ε1/ε2_at_633_nm": 1.9, "colour_CIELAB": {"L*": 93, "a*": 1, "b*": 1, "C*": 2}, "sunlight_absorbed_by_an_opaque_piece_percent": 15, "daylight_through_a_10_nm_film_percent": 22, "width_of_hyperbolic_range_eV": 0.0, "absorption_of_a_small_sphere_in_water_um2_per_um3": {"400 to 700 nm": 9.0, "700 to 1350 nm": 1.6}, "mean_interband_ε2_from_800_to_2500_nm": 39}, "ground_state": {"method": "r²SCAN+rVV10", "program": "dft", "energy_above_hull_meV_per_atom": 59, "magnetic_order": "none"}, "notes_on_the_results": {"notes": ["The free electrons' plasma energy is 8.60 eV (8.1 across c and 9.6 along c). The plasmon is given for light polarised along c, where the crystal conducts best. That polarisation's ε₁ first rises through zero at 7.23 eV, but with an ε₂ of 2.6 that is too damped to count as a plasmon. With such a loss a zero counts only if its width is under a fifth of its energy, and this one's width is 2.33 eV. The lowest zero that is sharp, or has little loss, is the plasmon at 11.21 eV.", "Up to 8 eV, the mean ε₂ of the transitions between bands has a local peak of 5.9 at 6.7 eV. For light polarised along c, the ε₂ of the transitions between bands is already over 1 at 0.3 eV, the lowest energy that is looked at, so no onset is given. A clear window, in which it stays under 1 just above the plasmon, is looked for only where the plasmon lies under 5 eV.", "Between 0.5 and 5 eV, a small sphere of it in water absorbs with its most prominent peak at 4.76 eV, where its cross-section for each volume is 171 μm² per μm³ and ε is −3.2 + 2.6i for the polarisation that absorbs most. The sphere's plasmon needs ε₁ near −3.5 and a small ε₂.", "From 6.20 eV to 6.71 eV, ε₁ is negative for one polarisation and positive for another, and that is the widest of several such stretches. But to count as hyperbolic it has to be larger in size than ε₂ in both, and no such range is 0.05 eV wide. Within that stretch it comes nearest at 6.48 eV, where ε is 1.7 + 3.9i across c and −1.2 + 2.7i along c."]}, "run_times": {"this_property": ["r²SCAN+rVV10 single point with independent-particle optics (4 atoms, 500 k-points, 66 bands, k·p interpolation between the k-points): 35 s on 4 vCPUs (AMD EPYC)."]}}